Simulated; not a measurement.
{"formula": "CsCaI3", "space_group": "Pnma", "property": "lattice thermal conductivity", "of": {"temperature_K": 600}, "method": {"name": "the phonons' Boltzmann equation with three-phonon, four-phonon and isotope scattering, and wave-like tunnelling between branches, on forces from r²SCAN+rVV10", "program": "The DFT code, phono3py 4.13 and FourPhonon 1.3, with our own scripts for the force constants", "known_error": "In our tests near 300 K, some in PBEsol, crystals that were too anharmonic for this method or had imaginary modes came out at 0.3 to 4 times the measured value."}, "notes": ["The crystal is taken as perfectly ordered, and any mixing of its elements on one kind of site, as in a solid solution, would usually lower the conductivity, and greatly if their masses differ widely.", "An element's sites are numbered in the order in which the structure lists them.", "Wavevectors q are in the reciprocal axes of the conventional cell.", "The values leave out spin–orbit coupling.", "The remaining notes are on the crystal's structure and ground state.", "The gap of a halide in r²SCAN+rVV10 is typically 25 to 35% too narrow, by our tests.", "With spin–orbit coupling a gap in r²SCAN+rVV10 is usually too narrow, so it needn't be nearer the real one than the gap without."], "caution": "Some of these results are doubtful; see the notes after them.", "structure": {"cell": {"a": 8.679, "b": 12.232, "c": 8.396}, "sites": [["Cs", "4c", 0.0621, 0.25, 0.4795], ["Ca", "4a", 0, 0, 0], ["I", "4c", 0.5009, 0.25, 0.5619], ["I", "8d", 0.2012, 0.5307, 0.6986]], "relaxed_in": "r²SCAN+rVV10", "starting_structure": "a calculated one from the Materials Cloud three-dimensional crystals database, as copied in the data set Massive Atomic Diversity"}, "values": {"conductivity_W_per_m_K": null}, "ground_state": {"method": "r²SCAN+rVV10", "program": "dft", "energy_above_hull_meV_per_atom": 15, "magnetic_order": "none"}, "notes_on_the_results": {"notes": ["The conductivity isn't settled, since in displacements as large as thermal motion's at 600 K the cubic forces are 40.0% of the harmonic ones, and we trust force constants of the lattice at rest only up to 30%. The fitted force constants give no imaginary phonon.", "Its phonons' widths are on average 22.1% of their frequencies, counting none as over 100%, where we trust this perturbation theory only up to 8%. Without four-phonon scattering, whose calculated rates are unsure once they are so high, the mean width would be 10.9%. The solution itself came to 0.26 W/(m K), as a mean over directions. That and the figures below may be far off, and count as no values. In our tests, crystals that were too anharmonic mostly came out at 0.4 to 0.9 times their measured conductivities, but CuI at 4 times. The force constants were fitted to the forces in 70 randomly displaced supercells, with Born charges found by perturbation theory with r²SCAN.", "By direction, the solution came to 0.27 W/(m K) along a, 0.26 along b and 0.24 along c.", "The heat capacity is 0.93 MJ/(m³ K). In displacements as large as classical thermal motion's, the cubic forces are 40% of the harmonic ones. The strongest bonds set that figure, which says little of a loosely held atom. Over all the modes, most of which carry little heat, the phonons' widths are on average 22.1% of their frequencies, and would be 10.9% without four-phonon scattering. Four-phonon collisions make 31% of the scattering of those that carry the heat.", "Half of the heat is carried by phonons below 76 cm⁻¹, and nine tenths below 103, in a spectrum that reaches 202 and whose widest gap runs from 119 to 167. Half is carried by free paths of over 1.4 nm, in modes that hold 4.0% of the heat capacity. Half is carried by phonons that are faster than 1.4 km/s, and half by those that live longer than 0.78 ps. These medians follow whichever modes still carry the heat, so more scattering can raise them.", "By frequency, in steps of 20 cm⁻¹ from zero, the shares of the heat are 24, 7, 5, 23, 27 and 10%, with 4% above 120. By branch, counted from the lowest at each wavevector, the first 6 carry 9, 9, 7, 1, 1 and 1%, and the other 54 together 72%.", "These are the 8 modes with the largest shares of the heat on this mesh of 315 wavevectors, each with its number of equivalent wavevectors, its frequency, speed and lifetime, and their joint share: branch 1 at q = (1/7, 0, 0), ×2, 8 cm⁻¹, 1.4 km/s, 20 ps, 1.9%; branch 2 at q = (0, 1/5, 0), ×2, 8 cm⁻¹, 1.4 km/s, 19 ps, 1.8%; branch 3 at q = (1/7, 1/5, 0), ×4, 20 cm⁻¹, 2.1 km/s, 4.3 ps, 1.6%; branch 3 at q = (1/7, 0, 0), ×2, 14 cm⁻¹, 2.2 km/s, 6.0 ps, 1.4%; branch 2 at q = (1/7, 0, 1/9), ×4, 10 cm⁻¹, 1.3 km/s, 9.1 ps, 1.2%; branch 1 at q = (1/7, 1/5, 1/9), ×8, 10 cm⁻¹, 1.2 km/s, 5.8 ps, 1.2%; branch 2 at q = (0, 1/5, 1/9), ×4, 10 cm⁻¹, 1.4 km/s, 8.1 ps, 1.1%; branch 1 at q = (0, 0, 1/9), ×2, 6 cm⁻¹, 1.4 km/s, 17 ps, 1.1%. The modes nearest Γ also stand for the longer waves that the mesh misses, so their shares, and those of the lowest frequencies, depend on the mesh. The four-phonon rates are sampled at random, so the lifetime and share of a mode that is scattered mostly that way can be far off.", "It would be 26% higher without four-phonon scattering, the same with one isotope of each element, and 1% lower by relaxation times, which treat every collision as resisting the flow. Tunnelling between modes gives 52% of it, or 0.13 W/(m K), which is left out of the shares of the heat above. Our own correction for the longest sound waves, which phono3py's mesh samples poorly, gives 3% of the conductivity. In grains of 100 nm, whose walls scatter every phonon, it is 0.25 W/(m K), or 96% as much. That includes 0.13 W/(m K) of tunnelling, which was calculated again with the walls' scattering added to the modes' widths. Of the heat in those grains, tunnelling aside, half is carried below 76 cm⁻¹ and nine tenths below 103, and the lowest three branches carry 23%. With tunnelling, the conductivity within such a grain is 0.26 W/(m K) along a, 0.26 along b and 0.24 along c. Tunnelling isn't calculated again for the mean values without four-phonon scattering and with one isotope of each element, but is held at 0.13 W/(m K).", "By the fitted force constants, the lowest optical mode at Γ is 25 cm⁻¹, with 52% of its kinetic energy on Cs and 48% on I (26% on I1 and 23% on I2); and the lowest mode of the waves that double the cell, at q = (0, 1/2, 1/2), is 14 cm⁻¹, with 64% of its kinetic energy on I (39% on I1 and 25% on I2) and 34% on Cs. Under 40 cm⁻¹ the fit can be off by tens of cm⁻¹, and can hide a weak instability. A mode can be low because its atoms are heavy, so these shares needn't show which atom is held most loosely.", "At 600 K its phonons are strongly damped. Heat then also shifts their frequencies, which is left out, and can change the value by a third or more.", "A separate calculation of its harmonic spectrum, by frozen waves, found no imaginary mode at its own wavevectors.", "The remaining notes are on the crystal's structure and ground state.", "The crystal lies 15 meV per atom above another structure of this formula, one from the Materials Project in space group Pnma too but with its atoms arranged differently.", "The ground state's band edges weren't searched for again with spin–orbit coupling, so its gap with that may be too wide."]}, "run_times": {"this_property": ["Drawing of randomly displaced supercells: 2 s on 4 vCPUs (AMD EPYC).", "r²SCAN+rVV10 single point, 74 runs: from 8 s (80 atoms, 1 k-point) to 61 s (100 atoms, 4 k-points) on 16 vCPUs (AMD EPYC), summing to 26 min.", "r²SCAN DFPT permittivity and Born charges with their ground state (20 atoms, 18 k-points, further k-points of its own for the field's response): 35 s on 16 vCPUs (AMD EPYC).", "phono3py and FourPhonon, phonon Boltzmann transport with three-phonon scattering and randomly sampled four-phonon processes, after a fit of force constants to given forces (20 atoms, 315 three-phonon q-points): 6.4 min on 16 vCPUs (AMD EPYC).", "Together these used 8.9 vCPU-hours."]}}